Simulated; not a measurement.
{"formula": "MnAu8", "space_group": "I4/mmm", "property": "Mössbauer parameters", "of": {"nucleus": "197Au"}, "method": {"name": "r²SCAN", "program": "dft", "known_error": "Those of linear gold(I) were 11 to 38% too small, and those of square-planar gold(III) up to 1.9 mm/s off, most of all where the measured one is near zero. These runs use the DFT code's usual PAW data, as the ground state did."}, "notes": ["The hyperfine field rests on the calculated magnetic order, leaves out its orbital and dipolar parts, which can be as large, and isn't given as a value. It has hardly been tested at this nucleus, and may be several times off.", "Spin–orbit coupling is left out, which can move the gradients at and beside Au. In our tests it moved some heavy elements' by next to nothing, and Bi's in Bi₂Se₃ by over half.", "The gradients are those of the magnetic state, whose order, uneven filling of the orbitals or slight distortion can give a site a gradient or an asymmetry that the structure's symmetry forbids.", "A range runs over a site's atoms, which the magnetic state makes differ.", "The remaining notes are on the crystal's structure and ground state.", "r²SCAN can give a metal moments that are too large, or that the real one lacks, and can choose the wrong order."], "caution": "Some of these results are doubtful; see the notes after them.", "structure": {"cell": {"a": 8.718, "c": 4.103}, "sites": [["Mn", "2a", 0, 0, 0], ["Au", "8h", 0.3371, 0.3371, 0], ["Au", "8i", 0.3298, 0, 0]], "relaxed_in": "r²SCAN", "starting_structure": "a calculated one, made by putting other elements into a structure from the Materials Project or the Crystallography Open Database and relaxing it with the learned potential PET-OMat"}, "values": {"sites": {"Au1": {"isomer_shift_mm_per_s": null, "quadrupole_splitting_mm_per_s": {"from": -0.62, "to": -0.57}, "Vzz_1e21_V_per_m2": {"from": -5.47, "to": -5.04}, "asymmetry": {"from": 0.62, "to": 0.64}, "Vzz_axis": "at right angles to c", "contact_hyperfine_field_T": null}, "Au2": {"isomer_shift_mm_per_s": null, "quadrupole_splitting_mm_per_s": 0.5, "Vzz_1e21_V_per_m2": 4.7, "asymmetry": 0.25, "Vzz_axis": "at right angles to c (along its bonds to Au and Mn)", "contact_hyperfine_field_T": null}}}, "ground_state": {"method": "r²SCAN", "program": "dft", "energy_above_hull_meV_per_atom": 11, "magnetic_order": "antiferromagnetic"}, "notes_on_the_results": {"notes": ["The parameters are for atoms at rest. Velocities are for the γ ray of 77.3 keV. The splitting has the sign of eQVzz, for the ground level's tabulated quadrupole moment Q of +547 mb (Stone, IAEA, INDC(NDS)-0833, 2021). A site's number counts its element's sites in the structure's order.", "At Au1 the isomer shift comes out as +0.05 to +0.11 mm/s.", "At Au1, a coarser mesh of k-points changes the quadrupole splitting by 0.07 mm/s.", "At Au1 the calculation gives a contact hyperfine field of size 58.8 to 62.0 T.", "At Au2 the isomer shift comes out as −0.19 mm/s.", "At Au2, a coarser mesh of k-points changes the quadrupole splitting by 0.04 mm/s.", "At Au2 the calculation gives a contact hyperfine field of size 32.2 T.", "By Löwdin's projections in the DFT code, Au1's d orbitals hold 9.76 electrons, and dxy + dx²−y² − (dxz + dyz)/2 − dz² is 0.00, with z along the axis of Vzz; Au2's d orbitals hold 9.77 electrons, and dxy + dx²−y² − (dxz + dyz)/2 − dz² is +0.01, with z along the axis of Vzz. These counts move charge from anions to cations, so they compare only between sites with like neighbours, and to about 0.03 electron. A positive imbalance makes Vzz more positive, but uneven p orbitals, which aren't counted, often outweigh it.", "The isomer shift is against a source in Pt, from the density at the nucleus by a straight line that is fitted to the measured shifts of 12 sites. It misses those by nearly a fifth of their range, so the shift isn't given as a value."]}, "run_times": {"this_property": ["r²SCAN single point with electric field gradients (18 atoms, 640 k-points, spin-polarised): 99 s on 16 vCPUs (Intel Xeon).", "r²SCAN single point with electric field gradients on a coarser k-mesh as a check (18 atoms, 288 k-points, spin-polarised): 86 s on 16 vCPUs (Intel Xeon).", "r²SCAN single point (18 atoms, 288 k-points, spin-polarised): 62 s on 16 vCPUs (AMD EPYC).", "Together these used 66 vCPU-minutes."]}}